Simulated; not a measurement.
{"formula": "Tl2BaPaCl8", "space_group": "Pmmm", "property": "relaxed structure and formation energy", "method": {"name": "r²SCAN+rVV10", "program": "dft", "known_error": "On compounds of Pa to Cm in our tests, with or without rVV10, it missed over 50 measured formation enthalpies by 0.07 to 0.08 eV per atom and 147 volumes by 2.2% on average. Its competing phases and elements may have used any of our builds. Put on one zero, their energies agreed within 0.13 meV per atom in nine of ten, but about one magnetic run in fifty ended in another state."}, "notes": ["The values with spin–orbit coupling rest on a further run, with no atom moved and the spins started along c. All the others leave it out. With Pa to Cm we haven't tested the coupling's effect on the formation energy against measurement, and it can differ much between functionals and between programs.", "The hull is built from a list of measured and predicted phases of these elements, in the same method. Most of those were relaxed by a learned potential and then loosely by DFT, which in a few left the potential's cell as it was.", "In our tests the cohesive energies of Th to Cm missed by up to 1 eV per atom.", "Without spin–orbit coupling, which lowers free atoms of Tl, Pb, Bi and Po, the cohesive energy is too high.", "A label such as Cl1 counts that element's sites, in the structure's order.", "Our list of phases has no other structure of this formula, so none was compared.", "Few compounds of Pa have been made, so a missing competing phase is likelier than usual.", "A partly filled 5f shell has several states in r²SCAN, and a calculation can end in one that is up to 0.1 eV per atom above the lowest, with another gap and another ranking of the magnetic orders.", "The moments on protactinium are the spins alone, without the orbital moment, which opposes the spin and is usually as large or larger. The real moments on protactinium, and their order, may be quite different, or they may vanish.", "Protactinium has no stable isotope, so this crystal is radioactive.", "Its gap is called direct or indirect in the zone of the magnetic cell, which is twice as large as the crystal's primitive cell and folds its bands. r²SCAN puts the filled 5f levels of protactinium too high and the empty ones too low, so the real gap may be much wider than r²SCAN's, as it was by 1.5 to 2 eV in our tests of three dioxides.", "With spin–orbit coupling a gap in r²SCAN+rVV10 is usually too narrow, so it needn't be nearer the real one than the gap without.", "r²SCAN+rVV10 can choose the wrong magnetic order, or give one to a crystal that really has none."], "values": {"formation_energy_eV_per_atom": -2.088, "energy_above_hull_meV_per_atom": 53, "cohesive_energy_eV_per_atom": 4.11, "band_gap_eV": 0.93, "gap_is_direct": true, "least_direct_gap_eV": 0.93, "density_g_per_cm3": 4.82, "volume_Å3_per_atom": 30.43, "magnetic_order": "antiferromagnetic", "kind_of_order_is_decided_in_this_method": true, "net_moment_μB_per_formula_unit": 0.0, "formation_energy_with_spin_orbit_eV_per_atom": -2.055, "band_gap_with_spin_orbit_eV": 0.79, "dimensions_of_bonding": 3, "is_polar": false, "nearest_neighbours_Å": {"Pa–Cl": 2.72, "Ba–Cl": 3.09, "Tl–Cl": 3.09}, "neighbours": {"Tl": "8 Cl (2 at 3.09, 4 at 3.25 and 2 at 3.33 Å) [distorted TlCl₈ cube]", "Ba": "8 Cl (4 at 3.09 and 4 at 3.23 Å) [BaCl₈ cube]", "Pa": "8 Cl (4 at 2.72 and 4 at 2.90 Å) [PaCl₈ cube]", "Cl1": "2 Ba at 3.09 Å and 2 Tl at 3.09 Å", "Cl2": "2 Pa at 2.90 Å (117° apart) and 2 Tl at 3.33 Å", "Cl3": "1 Pa at 2.72 Å, 1 Ba at 3.23 Å and 2 Tl at 3.25 Å"}, "lowest_mixture_of_other_formulas": [{"formula": "Tl2PaCl6", "space_group": "P2_1/c", "share_of_atoms": 0.75, "formation_energy_eV_per_atom": -1.845, "structure_is_from": "Alexandria"}, {"formula": "BaCl2", "space_group": "Pnma", "share_of_atoms": 0.25, "formation_energy_eV_per_atom": -3.03, "structure_is_from": "the Materials Project"}], "energy_above_that_mixture_meV_per_atom": 53}, "structure": {"cell": {"a": 4.937, "b": 7.51, "c": 9.848}, "sites": [["Tl", "2q", 0, 0, 0.2484], ["Ba", "1f", 0.5, 0.5, 0], ["Pa", "1h", 0.5, 0.5, 0.5], ["Cl", "2m", 0, 0.2522, 0], ["Cl", "2n", 0, 0.2972, 0.5], ["Cl", "4v", 0.5, 0.278, 0.2814]], "relaxed_in": "r²SCAN+rVV10", "before_relaxation": {"source": "a calculated one from the Alexandria database", "space_group": "P2/m", "cell": {"a": 6.038, "b": 9.372, "c": 7.893, "beta": 104.7}, "sites": [["Tl", "2i", 0, 0.2437, 0], ["Ba", "1g", 0.5, 0, 0.5], ["Pa", "1h", 0.5, 0.5, 0.5], ["Cl", "2m", 0.0168, 0, 0.2581], ["Cl", "2n", 0.0799, 0.5, 0.3034], ["Cl", "4o", 0.4393, 0.2847, 0.7109]]}}, "notes_on_the_results": {"notes": ["DFT reaches this structure both by itself and after a learned potential has taken the relaxation's first steps. No distortion of lower symmetry was looked for, except any that an order of spins or orbitals brings, so the crystal may be unstable against one.", "The crystal's relaxation began in space group P2/m with 12 atoms in the primitive cell, and ended within 0.03 Å of the higher symmetry of space group Pmmm.", "Through its 8 Cl, Tl shares edges with 4 Tl, 4 Ba and 4 Pa. Through its 8 Cl, Ba shares edges with 8 Tl, 2 Ba and 2 Pa. Through its 8 Cl, Pa shares edges with 8 Tl, 2 Ba and 2 Pa.", "The crystal's strongest bonds, judged by their lengths, formed layers before its relaxation, and now form a three-dimensional network. A bond that joins them, Pa–Cl, has shortened from 4.17 to 2.90 Å.", "The formation energy is relative to hcp Tl, bcc Ba, tetragonal Pa and Cl₂ molecules.", "Spin–orbit coupling changes the gap by at most a third, and on average narrows the direct gaps by under a third of the least one, so the bands are taken not to be inverted by it."]}, "run_times": {"relaxation_and_ground_state": ["The learned potential PET-MAD, first guess at the structure, which DFT may not use (12 atoms): 10 s on 4 vCPUs (AMD EPYC).", "r²SCAN+rVV10 single point, 6 runs (12 atoms): from 14 s (48 k-points, light settings) to 35 s (64 k-points, spin-polarised, light settings) on 4 vCPUs (Intel Xeon), summing to 2.6 min.", "r²SCAN+rVV10 single point, 19 runs (spin-polarised): from 9 s (12 atoms, 72 k-points, light settings) to 44 s (24 atoms, 40 k-points, light settings) on 16 vCPUs (Intel Xeon), summing to 6.3 min.", "r²SCAN+rVV10 relaxation, 8 runs (spin-polarised): from 6 s (12 atoms, 48 k-points, 2 steps) to 64 s (24 atoms, 36 k-points, 7 steps) on 16 vCPUs, summing to 3.4 min.", "r²SCAN+rVV10 single point with band energies, 3 runs (24 atoms, spin-polarised): from 38 s (16 k-points, bands at 12 k-points) to 1.8 min (63 k-points, bands at 66 k-points) on 16 vCPUs (Intel Xeon), summing to 3.5 min.", "r²SCAN+rVV10+SOC single point with band energies, 2 runs (24 atoms, 16 k-points): 7.7 min (bands at 12 k-points) and 45 min (with a search for the band edges over many further k-points) on 16 vCPUs (Intel Xeon).", "Together these used 18 vCPU-hours."]}}